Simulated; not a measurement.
{"formula": "Pd4Cu2Zn3", "space_group": "P-3m1", "property": "electric field gradients and quadrupole couplings", "method": {"name": "r²SCAN", "program": "our DFT code", "known_error": "In our tests on 74 crystals, 83 quadrupole couplings of various elements lay typically 10% from the measured ones, and within 25% four times in five, though small ones can be far off."}, "notes": ["The gradients are for atoms at rest. Vzz is the tensor's principal value of largest size. A coupling is the size of eQVzz/h, for the isotope's tabulated quadrupole moment Q (Stone, IAEA, INDC(NDS)-0833, 2021). A site's number counts its element's sites in the structure's order."], "caution": "Some of these results are doubtful; see the notes after them.", "values": {"sites": {"Pd1": {"Vzz_1e21_V_per_m2": -3.33, "asymmetry": 0.0, "isotope": "105Pd", "quadrupole_coupling_size_MHz": 53.1, "highest_NQR_line_MHz": 15.9}, "Pd2": {"Vzz_1e21_V_per_m2": -0.94, "asymmetry": 0.0, "isotope": "105Pd", "quadrupole_coupling_size_MHz": 14.9, "highest_NQR_line_MHz": 4.48}, "Cu": {"Vzz_1e21_V_per_m2": 1.58, "asymmetry": 0.0, "Vzz_axis": "along c (along its bonds to Pd and Zn)", "isotope": "63Cu", "quadrupole_coupling_size_MHz": 8.4, "highest_NQR_line_MHz": 4.2}, "Zn1": {"Vzz_1e21_V_per_m2": -0.58, "asymmetry": 0.0, "isotope": "67Zn", "quadrupole_coupling_size_MHz": 1.72, "highest_NQR_line_MHz": 0.517}, "Zn2": {"Vzz_1e21_V_per_m2": -0.27, "asymmetry": 0.0, "isotope": "67Zn", "quadrupole_coupling_size_MHz": 0.796, "highest_NQR_line_MHz": 0.239}}}, "structure": {"cell": {"a": 4.232, "c": 7.875}, "sites": [["Pd", "2c", 0, 0, 0.3262], ["Pd", "2d", "1/3", "2/3", 0.1076], ["Cu", "2d", "1/3", "2/3", 0.7725], ["Zn", "1a", 0, 0, 0], ["Zn", "2d", "1/3", "2/3", 0.4423]], "relaxed_in": "r²SCAN", "starting_structure": "a calculated one from the Alexandria database"}, "ground_state": {"method": "r²SCAN", "program": "our DFT code", "energy_above_hull_meV_per_atom": 78, "magnetic_order": "none"}, "notes_on_the_results": {"notes": ["By Löwdin's projections, Cu's d orbitals hold 9.80 electrons, and dxy + dx²−y² − (dxz + dyz)/2 − dz² is −0.01, with z along the axis of Vzz. These counts move charge from anions to cations, so they compare only between sites with like neighbours, and to about 0.03 electron. A positive imbalance makes Vzz more positive, but uneven p orbitals, which aren't counted, often outweigh it.", "The gradient at Pd1 and Pd2 is what is left of large parts that cancel. In our repeats of gradients over 0.3 × 10²¹ V/m² that passed our other checks, our DFT code's and VASP's sizes differed by over a quarter at 3 of 36 sites of Pd and 12 of 55 of Pt.", "At Pd1, Pd2, Zn1 and Zn2, a coarser mesh of k-points may change the gradient by up to a quarter, or by 0.04 × 10²¹ V/m² where it is small."]}, "run_times": {"this_property": ["Our DFT code, r²SCAN single point with electric field gradients, 2 runs (9 atoms): 17 s (3,993 k-points) and 19 s (1,800 k-points) on 16 vCPUs.", "Our DFT code, r²SCAN single point (9 atoms, 972 k-points): 28 s on 4 vCPUs (AMD EPYC).", "Together these used 11 vCPU-minutes."]}}